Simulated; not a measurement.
{"step": "SiH2CH2CHCH2* → SiHCH2CHCH2* + H*", "face": "NiSi(111)", "about": "Part of a network of reactions for the thermal atomic layer deposition of NiSi on itself. The slab was cut from the crystal at rev-vdW-DF2's lattice (a = 5.156, b = 3.364, c = 5.600 Å), and is 8.2 Å thick, with its lowest 57% of atoms held and Ni and Si outermost. In rev-vdW-DF2 it had the lowest surface energy, by only 1 to 3%, of 39 endings of 9 low-index faces that aren't polar, each in its smallest cell, at chemical potentials midway between those of the film's equilibria with its two neighbouring solids. In rev-vdW-DF2's tests of this slab with Cl, CO and an adatom, a finer k-mesh than the energies' moved an energy of adsorption by up to 0.01 eV (0.8%), a wider cell (where the site was the same) by 0.009 eV (0.7%), and more held layers by 0.03 eV (2.3%), where the percentages are of those energies' mean size.", "method": "Plane-wave PAW DFT in our DFT code. rev-vdW-DF2 made the structures and vibrations, from starts that learned potentials proposed, and r²SCAN+rVV10, optB88-vdW and RPBE are single points on those structures. optB88-vdW is close kin to rev-vdW-DF2, so their agreement shows little, and RPBE has no dispersion, so it binds large fragments too weakly. A star marks what is adsorbed. Each fragment is alone in its cell on a clean face, where a film that grows is crowded and rough. Energies are electronic, with no zero-point energy unless they say so. The slab is Ni42Si48, with its lowest 51 atoms held, in a cell of 1.16 nm² by 25 Å, with a dipole correction. Its k-mesh is 2×2 shifted for structures and 3×3 shifted for energies, which are extrapolated from a Gaussian smearing of 0.2 eV. Each energy had a search for lower electronic states. rev-vdW-DF2's also tested for a magnet, and the other methods have spin only where it found one. Wavenumbers are with the slab held still, so by the reduced mass the stretch of a bond to one of its atoms is too low, by up to about half where that atom is much the lighter. Reactants and products are each at their lowest found, and apart, from runs that aren't among those timed here. Atoms count as bonded within 1.22 times the sum of their covalent radii plus 0.1 Å, and hollows of different stacking aren't told apart.", "search": "The learned potential PET-MAD began 18 scans and 40 guesses with the bonds half made, and refined the lowest, which it also tried at 24 other places. Another learned potential climbed from 32 copies of the lowest tops. DFT tried 4 of the lowest paths, and a lower one may exist. Moves between sites and conformers are taken to be faster than the step. One calculator jumped between all these structures, which is the likely cause of any warning on its trajectory's energy.", "known_errors": ["Against 15 barriers of small molecules on Ru, Rh, Ir and NiAl, derived from measurements (three are those of functionals that match molecular beams, one of them RPBE), the mean absolute error was 0.41 eV (46% of the mean size) in rev-vdW-DF2, 0.50 (55%) in r²SCAN+rVV10, 0.35 (39%) in optB88-vdW and 0.16 (18%) in RPBE. On average rev-vdW-DF2 put the 7 from the gas 0.56 eV (77%) too low, the 5 splittings on the surface 0.29 eV (31%) too low and the 3 recombinations 0.28 eV (22%) too high. In rev-vdW-DF2, 29 differences between them of over 0.2 eV (0.87 on average) were 58% off, and 86% had the right sign. So rev-vdW-DF2 missed our pass mark (0.2 eV and 25%, with differences under 50% off and 85% right in sign). RPBE met it. Trends between faces are barely tested. No measured case had a halogen, a precursor or a large ligand, or was on Mo or a silicide.", "A random 162 steps were searched again on PET-MAD alone, about three times as hard and from another seed. In rev-vdW-DF2 its top was over 0.1 eV lower (about 14% of a typical barrier) in 24, and that much higher in 11. Only 10 of the lower ones were converged saddles that lead to the products, and those were at most 0.5 eV lower.", "As a test of the program alone, VASP made r²SCAN+rVV10 single points on the same structures for 1099 steps of smaller fragments without spin. Its barriers differed from our DFT code's by a mean 0.004 eV (0.6% of their mean size), and by at most 0.03."], "outcome": "The top is a saddle that was converged on DFT's forces, with a negative curvature along its mode. DFT relaxations from its two sides gave the structures before and after it. Those could stop at 0.05 eV/Å, so either may be a shelf and no true minimum.", "top_above_the_reactants_eV": {"rev-vdW-DF2": 0.42, "r²SCAN+rVV10": 0.34, "optB88-vdW": 0.55, "RPBE": 0.47, "range": "0.21 eV, 47% of their mean size (0.21 eV without RPBE)"}, "reaction_energy_eV": {"rev-vdW-DF2": -0.59, "r²SCAN+rVV10": -0.76, "optB88-vdW": -0.53, "RPBE": -0.64, "range": "0.23 eV, 37% of their mean size (0.23 eV without RPBE)", "signs": "agree"}, "rates": {"about": "By transition-state theory, at kT/h over the highest in free energy of the top and the two sides, with no tunnelling, diffusion or count of equivalent paths. Where two fragments meet, a constant is per site, and is to be multiplied by both coverages. The adsorbate's atoms vibrate harmonically on a rigid slab, with imaginary modes and those under 50 cm⁻¹ raised to that, which understates the entropy of what is loosely bound.", "°C": [200, 300, 400], "forward": {"rev-vdW-DF2_zero_point_change_to_the_top_eV": -0.08, "rev-vdW-DF2_prefactor_over_the_top_at_300_°C_per_s": "3.7e+12", "log10_rate_constant_per_s": {"rev-vdW-DF2": [8.9, 9.6, 10.1], "r²SCAN+rVV10": [9.7, 10.3, 10.7], "optB88-vdW": [7.5, 8.5, 9.1], "RPBE": [8.4, 9.1, 9.7], "range": [2.2, 1.8, 1.6], "range_without_RPBE": [2.2, 1.8, 1.6]}}, "backward": {"rev-vdW-DF2_zero_point_change_to_the_top_eV": -0.06, "rev-vdW-DF2_prefactor_over_the_top_at_300_°C_per_s": "7.9e+12", "log10_rate_constant_per_s": {"rev-vdW-DF2": [2.7, 4.6, 5.8], "r²SCAN+rVV10": [1.8, 3.8, 5.2], "optB88-vdW": [2.0, 3.9, 5.3], "RPBE": [1.7, 3.7, 5.1], "range": [1.0, 0.9, 0.7], "range_without_RPBE": [0.9, 0.8, 0.6]}}}, "in_rev-vdW-DF2": {"apart": {"SiH2CH2CHCH2*": "C to 1 Si (×2); Si to 1 Ni and 1 Si", "SiHCH2CHCH2*": "C to 1 Si (×2); Si to 1 Ni and 2 Si", "H*": "H to 1 Si"}, "along_the_path": {"before": {"eV_against_the_top_on_the_structures_mesh": -0.27, "parting_Si9–H11_Å": 1.65, "bonded": "C to 1 Si (×2); Si to 2 Ni and 1 Si; H to 1 Ni"}, "top": {"eV_against_the_top_on_the_structures_mesh": 0.0, "parting_Si9–H11_Å": 2.33, "bonded": "C to 1 Si (×2); Si to 2 Ni and 2 Si; H to 1 Ni"}, "after": {"eV_against_the_top_on_the_structures_mesh": -0.05, "parting_Si9–H11_Å": 2.87, "bonded": "C to 1 Si (×2); Si to 2 Ni and 2 Si; H to 1 Ni and 1 Si"}}, "at_the_top": {"bonds_to_the_slab_Å": {"C1–Si(s)": [1.93], "C4–Si(s)": [1.97], "Si9–Ni(s)": [2.27, 2.32], "Si9–Si(s)": [2.79, 2.89], "H11–Ni(s)": [1.56]}, "own_bonds_Å": {"C1–C4": 1.53, "C4–C6": 1.53, "C6–Si9": 1.92, "Si9–H10": 1.5}, "bader_charge_e": -1.03, "bader_charges_e": {"C1": -0.63, "C4": -0.55, "C6": -0.65, "Si9": 1.61}, "work_function_eV": {"clean": 4.92, "with_it": 4.37}, "d_band_centre_of_the_bonded_atoms_when_clean_eV": -1.96, "largest_move_of_a_slab_atom_Å": 0.33, "wavenumbers_cm-1": "538i 136 178 184 221 303 339 380 439 507 525 555 637 682 715 758 915 970 1002 1031 1064 1122 1177 1288 1375 1384 1614 2087 2914 2920 2926 2961 2971", "structure_Å": "C1 0.00 0.00 1.76; H2 0.36 0.75 2.48; H3 0.26 -1.00 2.15; C4 -1.50 0.13 1.50; H5 -1.70 1.21 1.35; C6 -2.51 -0.38 2.53; H7 -2.53 0.23 3.46; H8 -2.30 -1.42 2.83; Si9 -4.19 -0.34 1.61; H10 -5.35 -0.35 2.56; H11 -4.12 1.97 1.26; Si(s) 0.88 0.22 0.05; Si(s) -2.09 -0.71 -0.19; Ni(s) -4.29 -1.33 -0.43; Si(s) -6.17 0.57 -0.28; Ni(s) -4.00 1.22 -0.10"}}, "doubts": ["Some of these results are doubtful; see the notes after them."], "notes_on_the_results": {"doubts": ["SiHCH2CHCH2* moves an atom of the slab by 1.12 Å, so it doesn't simply lie on the face as that was cut."]}, "run_times": ["a search for a fragment's poses with the learned potential PET-MAD (101 atoms): 682 s on 16 vCPUs (AMD EPYC).", "a search for a step's saddles with the learned potential PET-MAD (101 atoms): 1,080 s on 16 vCPUs (AMD EPYC).", "rev-vdW-DF2 search for a saddle and its ends in our DFT code, with the learned potential PET-MAD choosing the steps, 2 runs (101 atoms): 427 to 864 s each on 16 vCPUs (AMD EPYC).", "rev-vdW-DF2 relaxation of a slab in our DFT code (90 atoms): 40 s on 16 vCPUs (AMD EPYC).", "rev-vdW-DF2 single point on a slab in our DFT code, with a search for lower electronic states, 3 runs (90 to 101 atoms): 27 to 319 s each on 16 vCPUs (AMD EPYC).", "r²SCAN+rVV10 single point on a slab in our DFT code, with a search for lower electronic states, 2 runs (90 to 101 atoms): 126 to 284 s each on 16 vCPUs (AMD EPYC).", "optB88-vdW single point on a slab in our DFT code, with a search for lower electronic states, 2 runs (90 to 101 atoms): 44 to 83 s each on 16 vCPUs (AMD EPYC).", "RPBE single point on a slab in our DFT code, with a search for lower electronic states, 2 runs (90 to 101 atoms): 29 to 57 s each on 16 vCPUs (AMD EPYC).", "searches for saddles and their ends with a learned potential, and not DFT (101 atoms): 16 s on one shared H100.", "rev-vdW-DF2 force constants of an adsorbate by finite differences in our DFT code, 2 runs (101 atoms): 503 to 530 s each on 16 vCPUs (AMD EPYC)."]}